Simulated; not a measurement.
{"formula": "Na2SnTeO6", "space_group": "P-31c", "property": "refractive index and optical absorption", "method": {"name": "r²SCAN by independent particles, moved to HSE06's gap, without excitons, local fields, phonons or spin–orbit coupling", "program": "dft", "known_error": "In our tests on 54 crystals with direct gaps over 1.2 eV, it missed the refractive index measured below the gap by 3% on average, while Abbe numbers were about a quarter too high, and absorption near the edge was often only half the measured."}, "notes": ["If p, d or f levels of Te form a band edge, spin–orbit coupling mixes them, which can brighten a weak or forbidden transition, though not one that parity forbids.", "The remaining notes are on the crystal's structure and ground state.", "The gap in r²SCAN is typically 20 to 30% too narrow, by our tests."], "values": {"refractive_index_at_long_wavelengths": 1.75, "electronic_permittivity": 3.07, "refractive_index_at_589_nm": 1.78, "refractive_index_at_589_nm_by_polarisation": {"across c": 1.8, "along c": 1.74}, "birefringence_at_long_wavelengths": 0.049, "birefringence_at_589_nm": 0.053, "abbe_number": 40, "onset_of_direct_absorption_at_1_per_μm_eV": 4.87, "onset_above_band_gap_eV": 0.58, "onset_of_direct_absorption_at_10_per_μm_eV": 5.3, "direct_absorption_at_589_nm_per_μm": 0, "efficiency_of_an_ideal_solar_cell_0.5_μm_thick_by_direct_absorption_percent": 0.0}, "structure": {"cell": {"a": 5.331, "c": 10.733}, "sites": [["Na", "4f", "1/3", "2/3", 0.5468], ["Sn", "2c", "1/3", "2/3", 0.25], ["Te", "2a", 0, 0, 0.25], ["O", "12i", 0.0396, 0.3171, 0.1459]], "relaxed_in": "r²SCAN", "starting_structure": "a calculated one from the Materials Cloud three-dimensional crystals database, as copied in the data set Massive Atomic Diversity"}, "ground_state": {"method": "r²SCAN", "program": "dft", "energy_above_hull_meV_per_atom": 33, "magnetic_order": "none"}, "notes_on_the_results": {"notes": ["Every transition is moved up by 1.06 eV, which makes the least direct gap 4.36 eV, as in HSE06. The band gap in HSE06 is 4.28 eV, and without phonons nothing is absorbed between the two.", "The transition across r²SCAN's least direct gap, at Γ, is weak: its Kane energy 2|p|²/m is 0.08 eV, as a mean over polarisations (0.12 across c and 0.00 along c). That is summed over the 2 transitions within about 0.03 eV of the lowest. The first transition at that point whose mean Kane energy is 1 eV or more lies 0.53 eV higher.", "Direct absorption that is under 1 per μm, but can still matter in a thick piece, begins at the least direct gap of 4.36 eV.", "The polarisations' onsets lie close together: their spread, from where one reaches 1 per μm to where all do, is 0.01 eV.", "Up to 11 eV, the mean ε₂, smoothed by 0.1 eV, has peaks of 1.8 at 6.2 eV, 2.3 at 8.6 eV and 6.2 at 10.4 eV.", "The onsets share the error of HSE06's gap. In our tests on crystals other than halides to which it gave 4 to 6 eV, HSE06 missed 14 measured band gaps by 0.4 eV on average, nearly always too narrow, and 28 edges of absorption by as much, either way.", "The remaining notes are on the crystal's structure and ground state.", "The crystal lies 33 meV per atom above another structure of this formula, one from our own calculations in space group R3."]}, "run_times": {"this_property": ["HSE06 single point with band energies (20 atoms, 32 k-points, bands at 1 k-point): 12 s on 16 vCPUs (AMD EPYC).", "r²SCAN single point with independent-particle optics (20 atoms, 75 k-points, 142 bands, k·p interpolation between the k-points): 45 s on 4 vCPUs (AMD EPYC).", "r²SCAN single point with independent-particle optics (20 atoms, 75 k-points, 1 k-point for the optics, 32 empty bands): 12 s on 4 vCPUs (AMD EPYC).", "Together these used 7.0 vCPU-minutes."]}}